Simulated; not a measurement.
{"formula": "RuSb2", "space_group": "Pnnm", "property": "the gap and the moments in a hybrid functional", "method": {"name": "a hybrid functional, starting from the crystal as relaxed in r²SCAN", "program": "dft", "settings": {"hybrid": "r2SCAN0"}, "run_in": "r²SCAN0", "as_run": ["The DFT code calculated the crystal as relaxed in r²SCAN, with no atom moved, in r²SCAN0, which has 25% exact exchange at every range, with the rest of exchange and correlation from r²SCAN."], "in_general": "Bands and any moments are made self-consistent in the hybrid from the ground state's magnetic order, with atoms held and without spin–orbit coupling. The less a crystal screens, the more exact exchange it needs. In our tests against 125 nonmagnetic solids' measured gaps, HSE06 was mostly nearer where PBE0 gave under 5 eV, which averaged 0.5 too wide. PBE0 was nearer above. Beyond 6.5 eV both fell short. The DFT code gives the levels and the moments, and our own scripts find the band edges among them."}, "notes": ["The DFT code calculated the crystal as relaxed in r²SCAN, with no atom moved, in r²SCAN0, which has 25% exact exchange at every range, with the rest of exchange and correlation from r²SCAN."], "values": {"band_gap_by_r²SCAN0_in_eV": 1.26}, "structure": {"cell": {"a": 5.979, "b": 6.714, "c": 3.214}, "sites": [["Ru", "2a", 0, 0, 0], ["Sb", "4g", 0.1825, 0.3588, 0]], "relaxed_in": "r²SCAN", "starting_structure": "a measured one from the Crystallography Open Database"}, "notes_on_the_results": {"notes": ["Band gap (r²SCAN0): 1.26 eV, indirect, from the zone-boundary point k = (0.5, 0.5, 0.5) to a point near k = (0, 0, 0.28). The least direct gap is 1.66 eV, at a point near k = (0, 0.29, 0.26). r²SCAN's own gap is 0.15 eV, and its least direct gap is 0.60 eV. Here k is in the reciprocal axes of the conventional cell."]}, "run_times": {"this_calculation": ["r²SCAN0 single point (6 atoms, 108 k-points): 16 s on 16 vCPUs (AMD EPYC).", "r²SCAN0 single point with band energies, 3 runs (6 atoms, 108 k-points): from 50 s (bands at 7 k-points) to 85 s (bands at 10 k-points) on 16 vCPUs, summing to 3.3 min.", "Together these used 57 vCPU-minutes."]}}